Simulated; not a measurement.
{"formula": "Y2S3", "space_group": "P2_1/m", "property": "relaxed structure and ground state", "method": {"name": "revPBE", "program": "dft", "in_general": "The crystal is relaxed with density functional theory in a plane-wave PAW code, using revPBE, a GGA functional, with spin. DFT starts from a learned potential's guess (PET-MAD or PET-OMat) where that lies near the starting structure, and from the starting structure too where the guess goes far. A few collinear magnetic orders are tried wherever a moment survives, and the relaxation keeps the starting symmetry unless such an order lowers it. All this is at 0 K, for perfectly ordered crystals, without zero-point energy, spin–orbit coupling, a Hubbard U or long-range dispersion forces."}, "values": {"volume_Å3_per_atom": 24.56, "density_g_per_cm3": 3.71, "formation_energy_eV_per_atom": -2.045, "band_gap_eV": 1.62, "least_direct_gap_eV": 1.62, "magnetic_order": "none"}, "structure": {"cell": {"a": 10.275, "b": 4.071, "c": 17.81, "beta": 98.6}, "sites": [["Y", "2e", 0.0124, 0.25, 0.0999], ["Y", "2e", 0.3112, 0.25, 0.48], ["Y", "2e", 0.312, 0.25, 0.7796], ["Y", "2e", 0.3764, 0.25, 0.0706], ["Y", "2e", 0.6705, 0.25, 0.7178], ["Y", "2e", 0.9515, 0.25, 0.3856], ["S", "2e", 0.1323, 0.25, 0.9691], ["S", "2e", 0.1829, 0.25, 0.3198], ["S", "2e", 0.229, 0.25, 0.6277], ["S", "2e", 0.4492, 0.25, 0.9249], ["S", "2e", 0.4923, 0.25, 0.2315], ["S", "2e", 0.5497, 0.25, 0.5753], ["S", "2e", 0.7907, 0.25, 0.868], ["S", "2e", 0.8613, 0.25, 0.2172], ["S", "2e", 0.884, 0.25, 0.532]], "relaxed_in": "revPBE", "starting_structure": "a measured one from the Crystallography Open Database", "before_relaxation": {"space_group": "P2_1/m", "cell": {"a": 10.174, "b": 4.011, "c": 17.523, "beta": 98.6}, "sites": [["Y", "2e", 0.0132, 0.25, 0.102], ["Y", "2e", 0.3111, 0.25, 0.4797], ["Y", "2e", 0.3131, 0.25, 0.7798], ["Y", "2e", 0.375, 0.25, 0.0699], ["Y", "2e", 0.6711, 0.25, 0.719], ["Y", "2e", 0.9507, 0.25, 0.3847], ["S", "2e", 0.1337, 0.25, 0.9683], ["S", "2e", 0.1794, 0.25, 0.3155], ["S", "2e", 0.2326, 0.25, 0.6269], ["S", "2e", 0.4486, 0.25, 0.9243], ["S", "2e", 0.4923, 0.25, 0.232], ["S", "2e", 0.5495, 0.25, 0.5758], ["S", "2e", 0.7891, 0.25, 0.8698], ["S", "2e", 0.8629, 0.25, 0.2183], ["S", "2e", 0.8847, 0.25, 0.5333]]}}, "measured": ["Measured at 293 K: a = 10.174 Å, b = 4.011 Å, c = 17.523 Å and β = 98.60° (European Journal of Solid State and Inorganic Chemistry 29, 1015, 1992; COD 4030479). The relaxed volume is 4.2% larger. In the measured cell, the relaxed fractional coordinates put every atom within 0.08 Å of its measured place."], "notes_on_the_results": {"notes": ["Relaxed Y₂S₃: space group P2_1/m, 30 atoms in the primitive cell, 24.56 Å³ per atom, 3.71 g/cm³", "Neighbours: Y1 and Y3 have 6 S at 2.71 to 2.89 Å [YS₆ octahedron, angles 77 to 108°]. Y2, Y4 and Y6 have 7 S at 2.70 to 3.00 Å. Y5 has 6 S at 2.65 to 2.86 Å [YS₆ octahedron, angles 84 to 99°]. S1, S2 and S3 have 4 Y at 2.68 to 2.96 Å. S4 and S6 have 4 Y at 2.65 to 2.81 Å. S5 and S7 have 5 Y at 2.77 to 2.97 Å. S8 has 4 Y (2 at 2.71, 1 at 2.78 and 1 at 3.00 Å). S9 has 5 Y (1 at 2.80, 2 at 2.84 and 2 at 2.90 Å). The shortest Y–Y distance is 3.82 Å.", "Formation energy: −2.045 eV per atom, from hcp Y (space group P6_3/mmc) and orthorhombic S₈ (space group Fddd).", "Magnetism: no moments survive from a start with parallel spins.", "Band gap (revPBE): 1.62 eV, direct, at Γ."]}, "run_times": {"this_calculation": ["revPBE single point (30 atoms, 16 k-points, spin-polarised): 2.1 min on 4 vCPUs (Intel Xeon).", "revPBE single point (30 atoms, 60 k-points): 10 s on 16 vCPUs (AMD EPYC).", "revPBE relaxation (30 atoms, 16 k-points, 5 steps): 9 s on 16 vCPUs (AMD EPYC).", "revPBE single point with band energies (30 atoms, 16 k-points, bands at 52 k-points): 17 s on 16 vCPUs (AMD EPYC).", "revPBE single point with band energies (30 atoms, 16 k-points, bands at 5 k-points): 52 s on 4 vCPUs (Intel Xeon).", "Together these used 22 vCPU-minutes."]}}